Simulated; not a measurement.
{"formula": "Gd3BiRu4O14", "space_group": "R-3m", "property": "Bader charges", "method": {"name": "r²SCAN, with Bader's analysis of the density", "program": "our DFT code", "known_error": "In our tests on over 100 crystals, our DFT code's and VASP's mean charges of an element differed by 0.01 e in the median, and by about 0.3 e at most, in perchlorates, where our DFT code's match a calculation with all the electrons."}, "notes": ["Sites are numbered by element in the order of the structure's list, and are given only where an element's atoms differ by 0.05 e or more.", "A Bader charge is not an oxidation state: in a salt it's usually smaller, and in an alloy it also counts how the atoms share the space.", "Our own script averages the atoms' charges, and gives any maximum of the density on a bond between two like atoms of a non-metal or metalloid to those atoms.", "The values leave out spin–orbit coupling.", "The remaining notes are on the crystal's structure and ground state.", "The magnetic orders were compared without spin–orbit coupling, which is strong on Ru, and can change which is lowest.", "r²SCAN can choose the wrong magnetic order, or give one to a crystal that really has none."], "caution": "The crystal's structure or ground state is in some doubt; see the notes after the results.", "structure": {"cell": {"a": 7.27, "c": 17.707}, "sites": [["Gd", "9d", 0.5, 0, 0.5], ["Bi", "3a", 0, 0, 0], ["Ru", "3b", 0, 0, 0.5], ["Ru", "9e", 0.5, 0, 0], ["O", "6c", 0, 0, 0.1275], ["O", "18h", 0.1371, 0.8629, 0.6944], ["O", "18h", 0.1391, 0.8609, 0.4447]], "relaxed_in": "r²SCAN", "starting_structure": "a calculated one from the Alexandria database"}, "values": {"mean_charges_e": {"Gd": 2.19, "Bi": 2.0, "Ru": 1.89, "O": -1.15}, "charges_of_unlike_sites_e": {"O1": -1.36, "O2": -1.1, "O3": -1.13}, "mean_basin_volumes_Å3": {"Gd": 14.0, "Bi": 16.3, "Ru": 11.1, "O": 11.9}}, "ground_state": {"method": "r²SCAN", "program": "our DFT code", "energy_above_hull_meV_per_atom": 3, "magnetic_order": "antiferromagnetic"}, "notes_on_the_results": {"notes": ["The remaining notes are on the crystal's structure and ground state.", "In its magnetic order, a distortion shifts atoms by up to 0.09 Å, which is averaged out in the structure that is given.", "The ground state's band edges weren't searched for again with spin–orbit coupling, so its gap with that may be too wide.", "Without a U, the gap in r²SCAN of a compound with moments on an open d shell can be several times too narrow."]}, "run_times": {"this_property": ["Our DFT code, r²SCAN single point with Bader charges (44 atoms, 216 k-points, spin-polarised): 19 min on 16 vCPUs (Intel Xeon)."]}}